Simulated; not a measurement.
{"formula": "CoMnO4", "space_group": "C2/m", "property": "relaxed structure and formation energy", "method": {"name": "r²SCAN+U+rVV10 (U = 2.3 eV on Co and 1.7 eV on Mn)", "program": "dft", "known_error": "On oxides and halides with a U in our tests, it missed measured formation enthalpies by 0.03 eV per atom and volumes by 2% on average. Its competing phases and elements may have used any of our builds. Put on one zero, their energies agreed within 0.13 meV per atom in nine of ten, but about one magnetic run in fifty ended in another state."}, "notes": ["A learned potential took the relaxation's first steps, and DFT finished it. No distortion of lower symmetry was looked for, except any that an order of spins or orbitals brings, so the crystal may be unstable against one.", "The hull is built from a list of measured and predicted phases of these elements, in the same method. Most of those were relaxed by a learned potential and then loosely by DFT, which in a few left the potential's cell as it was.", "The energies of the metals with a U, and of O₂, F₂ and Cl₂, each have a shift that is fitted to measured formation enthalpies.", "A label such as O1 counts that element's sites, in the structure's order.", "The formation energy is relative to Co's fitted energy, Mn's fitted energy and O₂'s fitted energy.", "In our tests on oxides, the gap in r²SCAN with a U missed measured ones by 0.5 eV on average, and was about as often too wide as too narrow.", "r²SCAN+U+rVV10 can choose the wrong magnetic order, or give one to a crystal that really has none."], "caution": "Some of these results are doubtful; see the notes after them.", "values": {"formation_energy_eV_per_atom": -1.281, "energy_above_hull_meV_per_atom": 147, "band_gap_eV": 1.37, "gap_is_direct": true, "least_direct_gap_eV": 1.37, "density_g_per_cm3": 4.83, "volume_Å3_per_atom": 10.18, "magnetic_order": "ferromagnetic", "kind_of_order_is_decided_in_this_method": false, "net_moment_μB_per_formula_unit": 4.0, "dimensions_of_bonding": 2, "is_polar": false, "nearest_neighbours_Å": {"Co–O": 1.87, "Mn–O": 1.9}, "neighbours": {"Co": "6 O (2 at 1.87 and 4 at 1.88 Å) [CoO₆ octahedron, angles 82 to 98°]", "Mn": "6 O at 1.90 Å [MnO₆ octahedron, angles 82 to 98°]", "O1": "1 Co at 1.87 Å and 2 Mn at 1.90 Å", "O2": "2 Co at 1.88 Å and 1 Mn at 1.90 Å"}, "shortest_distances_of_other_pairs_Å": {"Co–Mn": 2.83, "Co–Co": 2.84, "Mn–Mn": 2.84}, "lowest_mixture_of_other_formulas": [{"formula": "MnO2", "space_group": "P4_2/mnm", "share_of_atoms": 0.5, "formation_energy_eV_per_atom": -1.849, "structure_is_from": "the Materials Project"}, {"formula": "Co3O4", "space_group": "Fd-3m", "share_of_atoms": 0.389, "formation_energy_eV_per_atom": -1.294, "structure_is_from": "the Materials Project"}, {"formula": "O2", "share_of_atoms": 0.111}], "energy_above_that_mixture_meV_per_atom": 147}, "structure": {"cell": {"a": 10.033, "b": 2.844, "c": 4.892, "beta": 118.9}, "sites": [["Co", "2a", 0, 0, 0], ["Mn", "2d", 0, 0.5, 0.5], ["O", "4i", 0.1075, 0, 0.4371], ["O", "4i", 0.3929, 0, 0.0571]], "relaxed_in": "r²SCAN+U+rVV10 (U = 2.3 eV on Co and 1.7 eV on Mn)", "before_relaxation": {"source": "a calculated one from the Alexandria database", "space_group": "C2/m", "cell": {"a": 11.235, "b": 2.896, "c": 4.978, "beta": 115.01}, "sites": [["Co", "2a", 0, 0, 0], ["Mn", "2d", 0, 0.5, 0.5], ["O", "4i", 0.0938, 0, 0.4179], ["O", "4i", 0.407, 0, 0.072]]}}, "notes_on_the_results": {"notes": ["Through its 6 O, Co shares edges with 2 Co and 4 Mn. Through its 6 O, Mn shares edges with 4 Co and 2 Mn.", "The strongest bonds, judged by their lengths, form layers, and the shortest contact between those is O–O at 2.98 Å.", "Another structure of this formula, one from the Materials Project in space group Cmmm, lies 54 meV per atom below the crystal. That structure has a formation energy of −1.335 eV per atom and 8.8 Å³ per atom, and is listed with 6 atoms in its primitive cell. On its own mesh of k-points, that structure's gap is 0.1 eV in r²SCAN+U+rVV10 (a full calculation may find another magnetic order, and a gap that differs by about 1 eV).", "The magnetic order is undecided, since the lowest states are too close to rank with confidence.", "The gap depends on the order: in r²SCAN+U+rVV10 and on the same k-points, another state, with opposed spins and no net moment, has a gap that is 0.36 eV wider.", "Occupations of the d shells' natural orbitals, out of 1 for each spin, with U = 2.3 eV on Co and 1.7 eV on Mn: Co, majority 1.00, 0.99 × 2, 0.59, 0.57 and minority 0.99 × 2, 0.42, 0.38, 0.13; Mn, majority 0.99 × 3, 0.51 × 2 and minority 0.33, 0.32, 0.11 × 2, 0.10.", "The electrons with a U may settle in several states, and this is the lowest that a search found in this cell.", "The band gap is direct, at the zone-boundary point k = (0, 0, 0.5). Both edges of the gap belong to the majority spin. The valence bands are as high at a point near k = (0.07, 0, −0.41), to within 0.01 eV. Here k is in the reciprocal axes of the conventional cell."]}, "run_times": {"relaxation_and_ground_state": ["The learned potential PET-OMat, first guess at the structure, which DFT may not use (6 atoms): 10 s on 4 vCPUs (AMD EPYC).", "r²SCAN+U+rVV10 single point, 29 runs: from 6 s (6 atoms, 135 k-points, spin-polarised) to 15 s (6 atoms, 288 k-points, spin-polarised, light settings) on 4 vCPUs (AMD EPYC), summing to 4.9 min.", "r²SCAN+U+rVV10 single point, 7 runs (spin-polarised, light settings): from 7 s (12 atoms, 120 k-points) to 12 s (24 atoms, 32 k-points) on 16 vCPUs (AMD EPYC), summing to 67 s.", "r²SCAN+U+rVV10 search for the lowest filling of the orbitals, 3 runs (6 atoms, 45 k-points, spin-polarised, light settings): 9 to 40 s each on 4 vCPUs (AMD EPYC), summing to 80 s.", "r²SCAN+U+rVV10 relaxation, 11 runs (spin-polarised): from 8 s (6 atoms, 135 k-points, 2 steps) to 75 s (6 atoms, 1,536 k-points, 6 steps) on 16 vCPUs (AMD EPYC), summing to 5.0 min.", "r²SCAN+U+rVV10 single point with band energies, 3 runs (6 atoms, 768 k-points, spin-polarised): from 6 s (bands at 15 k-points) to 14 s (bands at 242 k-points) on 16 vCPUs (AMD EPYC), summing to 30 s.", "Together these used 2.2 vCPU-hours."]}}